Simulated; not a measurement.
{"formula": "MgZnSe2", "space_group": "P-4m2", "property": "a dopant's or impurity's charge states, levels and formation energy", "of": {"defect": "Ir on Mg's site"}, "series": ["Guests on Mg's site in MgZnSe2 (P-4m2)", "Ir on Mg's site in different crystals"], "results": {"r²SCAN+rVV10": {"method": {"name": "r²SCAN+rVV10 supercell at one k-point, searched from several starting structures in PBEsol, corrected for its size, and set against HSE06's band edges, with the energies of the states that are stable or nearly so from a larger supercell of 96 atoms", "program": "VASP 6.6.1 for the supercells and the alignment of the band edges, and our DFT code for the host's permittivities, gap in HSE06 and competing phases, with our own scripts for the search, the relaxations and the size correction", "known_error": "As it's run here, against 33 measured levels of 4d and 5d metals on a site (21 in Si or Ge), this method was 0.18 eV off on average, or 14% of the gap (35% at worst), and mostly too high, where guessing mid-gap is 26% off. Any that it didn't find in the gap (5) count as at its edge. That passed our mark. The tests of the method as it's run here weren't blind: the calculation, and our rules for which values count, were refined after results on those cases had been seen, though nothing was fitted to them. Formation energies were checked only for 8 interstitial 3d metals in Si, and were 0.43 eV (16%) from measured ones on average, and mostly too low.", "formation_energies": "They are VASP's, all raised by 0.03 eV, which is our DFT code's difference from it on single points at a charge of 0, each with its own elements. That is because VASP's PAW files here are lighter."}, "values": {"host_band_gap_in_HSE06_eV": 2.94, "stable_charges": [2, 1, 0, -1], "transition_levels": [{"charges": "+2/+1", "above_valence_band_eV": 0.53, "below_conduction_band_eV": 2.41}, {"charges": "+1/0", "above_valence_band_eV": 1.12, "below_conduction_band_eV": 1.82}, {"charges": "0/-1", "above_valence_band_eV": 2.5, "below_conduction_band_eV": 0.45}], "formation_energy_with_fermi_level_at_valence_band_top_eV": {"+3": 1.01, "+2": 0.96, "+1": 1.49, "0": 2.61, "-1": 5.11, "-2": 8.07, "-3": 11.58}, "formation_energy_with_fermi_level_in_mid_gap_eV": 2.61, "growth_for_these_energies": {"favours_the_defect": "most", "chemical_potentials_from_elements_at_0_K_eV": {"Ir": 0.0, "Mg": -2.33}, "in_equilibrium_with": ["the phases into which the crystal would decompose, in its place", "elemental Ir", "solid IrSe₂ from the Materials Project", "solid MgSe from the Materials Project"]}, "unpaired_electrons": {"+2": 1, "+1": 2, "0": 3, "-1": 2}}, "bader_charges": {"method": "Bader's partition of r²SCAN+rVV10's density in our DFT code, on VASP's structures and spins, in units of e. They are usually much smaller than formal charges.", "by_the_cell's_charge": {"+2": {"guest": 0.32, "atom_that_it_replaces": 1.65, "nearest_neighbours": [{"element": "Se", "count": 4, "mean_charge": -0.67, "in_the_perfect_crystal": -1.25}]}, "+1": {"guest": 0.3, "atom_that_it_replaces": 1.65, "nearest_neighbours": [{"element": "Se", "count": 4, "mean_charge": -0.79, "in_the_perfect_crystal": -1.25}]}, "0": {"guest": 0.24, "atom_that_it_replaces": 1.65, "nearest_neighbours": [{"element": "Se", "count": 4, "mean_charge": -0.89, "in_the_perfect_crystal": -1.25}]}, "−1": {"guest": -0.01, "atom_that_it_replaces": 1.65, "nearest_neighbours": [{"element": "Se", "count": 4, "mean_charge": -0.94, "in_the_perfect_crystal": -1.25}]}}}, "second_code": {"method": "Our DFT code repeated the stable states in r²SCAN+rVV10 as single points on VASP's structures and spins, with its own PAW files and its own energies of the elements. It then searched each for a lower electronic state, with the spin free and the atoms held. The structures, the band edges, any change in a larger supercell and any hydrogen-like estimate are taken from the first calculation, so those aren't checked.", "levels_above_valence_band": {"(+2/+1)": {"VASP_eV": 0.53, "dft_eV": 0.54, "difference_as_percent_of_the_gap": 0.2}, "(+1/0)": {"VASP_eV": 1.12, "dft_eV": 1.13, "difference_as_percent_of_the_gap": 0.2}, "(0/−1)": {"VASP_eV": 2.5, "dft_eV": 2.51, "difference_as_percent_of_the_gap": 0.5}}, "formation_energy_from_the_elements_in_mid_gap": {"VASP_eV": 4.91, "dft_eV": 4.94, "difference_as_percent": 0.6}, "search_by_charge": {"+2": "It found no state more than 0.05 eV lower.", "+1": "It found no state more than 0.05 eV lower.", "0": "It found no state more than 0.05 eV lower.", "−1": "It found no state more than 0.05 eV lower."}}}, "HSE06": {"method": {"name": "HSE06 supercell at one k-point, with the atoms relaxed from where r²SCAN+rVV10 left them after a search in PBEsol, and corrected for its size, with r²SCAN+rVV10's changes of energy in a larger supercell of 96 atoms", "program": "Our DFT code, after the semilocal runs in VASP 6.6.1, with our own scripts for the search, the relaxations and the size correction", "known_error": "As it's run here, against 33 measured levels of 4d and 5d metals on a site (21 in Si or Ge), this method was 0.12 eV off on average, or 10% of the gap (32% at worst), and mostly too high, where guessing mid-gap is 26% off. Any that it didn't find in the gap (6) count as at its edge. That passed our mark. The tests of the method as it's run here weren't blind: the calculation, and our rules for which values count, were refined after results on those cases had been seen, though nothing was fitted to them."}, "values": {"host_band_gap_eV": 2.94, "stable_charges": [2, 1, 0, -1], "transition_levels": [{"charges": "+2/+1", "above_valence_band_eV": 0.39, "below_conduction_band_eV": 2.55}, {"charges": "+1/0", "above_valence_band_eV": 1.02, "below_conduction_band_eV": 1.92}, {"charges": "0/-1", "above_valence_band_eV": 2.52, "below_conduction_band_eV": 0.43}], "capture_of_a_carrier": {"charge_before": 1, "captures": "electron", "zero_phonon_line_eV": 1.92, "relaxation_energy_eV": 0.42, "mean_phonon_energy_meV": 24, "huang_rhys_factor": 17.3, "classical_barrier_to_nonradiative_capture_eV": 1.33, "emission_peak_if_radiative_eV": 1.5, "emission_width_at_300_K_eV": 0.36}}}, "DD-RSH-CAM": {"method": {"name": "DD-RSH-CAM supercell at one k-point, with the atoms relaxed from where r²SCAN+rVV10 left them after a search in PBEsol, and corrected for its size, with r²SCAN+rVV10's changes of energy in a larger supercell of 96 atoms", "program": "Our DFT code, after the semilocal runs in VASP 6.6.1, with our own scripts for the search, the relaxations and the size correction", "known_error": "As it's run here, against 31 measured levels of 4d and 5d metals on a site (21 in Si or Ge), this method was 0.17 eV off on average, or 13% of the gap (32% at worst), and mostly too high, where guessing mid-gap is 25% off. Any that it didn't find in the gap (6) count as at its edge. That passed our mark. It gave no value for 2 more. The tests of the method as it's run here weren't blind: the calculation, and our rules for which values count, were refined after results on those cases had been seen, though nothing was fitted to them."}, "values": {"host_band_gap_eV": 3.75, "stable_charges": [3, 2, 1, 0, -1], "transition_levels": [{"charges": "+3/+2", "above_valence_band_eV": 0.02, "below_conduction_band_eV": 3.73}, {"charges": "+2/+1", "above_valence_band_eV": 0.58, "below_conduction_band_eV": 3.18}, {"charges": "+1/0", "above_valence_band_eV": 1.16, "below_conduction_band_eV": 2.59}, {"charges": "0/-1", "above_valence_band_eV": 3.04, "below_conduction_band_eV": 0.71}], "capture_of_a_carrier": {"charge_before": 1, "captures": "electron", "zero_phonon_line_eV": 2.59, "relaxation_energy_eV": 0.48, "mean_phonon_energy_meV": 25, "huang_rhys_factor": 19.4, "classical_barrier_to_nonradiative_capture_eV": 2.3, "emission_peak_if_radiative_eV": 2.11, "emission_width_at_300_K_eV": 0.39}}}}, "formation_energy_from_the_elements_in_mid_gap": {"about": "The guest comes from its element at 0 K, and any atom that it replaces returns to its own, so no compound limits their chemical potentials. The Fermi level is in the middle of HSE06's gap, and each method has its own lowest charge there. The elements have r²SCAN's structures and magnetic orders in each method, but for weak moments and moves worth under 0.05 eV, and any change that r²SCAN found in a larger supercell is added in each. Unless it's noted otherwise, the r²SCAN and rev-vdW-DF2 values are VASP's, shifted by our DFT code's difference from it on single points in r²SCAN. The HSE06 value comes from the same code and supercells as its levels, with no dispersion forces. The rev-vdW-DF2 value comes from single points in VASP on r²SCAN's structures and spins, at each charge within 0.5 eV of the lowest in r²SCAN. HSE06's and rev-vdW-DF2's formation energies haven't been checked against measurements. HSE06's value rests on elemental Ir, and a hybrid is poorly suited to a metal with partly filled d bands.", "r²SCAN+rVV10": {"program": "VASP, shifted towards our DFT code", "charge": 0, "energy_eV": 4.94}, "HSE06": {"program": "our DFT code", "charge": 0, "energy_eV": 4.36, "by_charge_with_fermi_level_at_valence_band_top_eV": {"+2": 2.95, "+1": 3.34, "0": 4.36, "−1": 6.88}}, "rev-vdW-DF2": {"program": "VASP, shifted towards our DFT code", "charge": 0, "energy_eV": 4.99}, "agreement": {"on_the_sign": "they agree", "spread_eV": 0.63, "spread_as_percent_of_the_mean_size": 13}}, "explaining_quantities": {"about": "These are for the first supercell, and the charges that came out stable, except those whose energy is only an estimate. Each functional relaxes from the last one's structure, and stops once it's predicted to gain under 8 meV more (16 in r²SCAN, after its first step), so distances may be a few hundredths of an Å off its own minimum, or still the last one's. One k-point can split bonds that should be equal, by as much as 6% for a soft centre in a narrow gap, and so a splitting of that size doesn't show a real distortion. A guest's move off its site may be false too. Orbitals are Kohn–Sham ones at the supercell's one k-point, which misses the band edges, and count from that functional's own valence-band top with no correction for the cell's charge, so they aren't transition levels. The nearest atoms needn't all be bonded.", "host_band_edges_on_r²SCAN+rVV10's_structure_with_the_mean_potentials_aligned": {"r²SCAN+rVV10": {"valence_band_top_eV": 0.0, "conduction_band_bottom_eV": 2.42}, "HSE06": {"valence_band_top_eV": -0.35, "conduction_band_bottom_eV": 2.6}}, "host_static_permittivity_in_r²SCAN_principal_values": [7.8, 8.1, 8.1], "r²SCAN+rVV10": {"moments_and_shares": "within VASP's atomic spheres", "nearest_atoms_of_the_replaced_atom_Å": {"Se": [2.55, 2.55, 2.55, 2.55]}, "by_charge": {"+2": {"nearest_atoms_Å": {"Se": [2.41, 2.42, 2.42, 2.42]}, "guest_off_its_site_Å": 0.01, "largest_move_of_a_host_atom_Å": 0.19, "the_cell's_moment_μB": 1, "moment_on_the_guest_μB": 0.56, "highest_filled_orbital": {"eV": 0.27, "percent_on_the_guest": 46}, "lowest_empty_orbital": {"eV": 0.84, "percent_on_the_guest": 50}}, "+1": {"nearest_atoms_Å": {"Se": [2.45, 2.46, 2.47, 2.48]}, "guest_off_its_site_Å": 0.02, "largest_move_of_a_host_atom_Å": 0.16, "the_cell's_moment_μB": 2, "moment_on_the_guest_μB": 1.15, "highest_filled_orbital": {"eV": 0.59, "percent_on_the_guest": 47}, "lowest_empty_orbital": {"eV": 1.06, "percent_on_the_guest": 53}}, "0": {"nearest_atoms_Å": {"Se": [2.49, 2.49, 2.49, 2.49]}, "guest_off_its_site_Å": 0.01, "largest_move_of_a_host_atom_Å": 0.06, "the_cell's_moment_μB": 3, "moment_on_the_guest_μB": 1.77, "highest_filled_orbital": {"eV": 0.88, "percent_on_the_guest": 50}, "lowest_empty_orbital": {"eV": 2.02, "percent_on_the_guest": 71}}, "-1": {"nearest_atoms_Å": {"Se": [2.47, 2.49, 2.58, 2.59]}, "guest_off_its_site_Å": 0.41, "largest_move_of_a_host_atom_Å": 0.23, "the_cell's_moment_μB": 2, "moment_on_the_guest_μB": 1.26, "highest_filled_orbital": {"eV": 1.74, "percent_on_the_guest": 72}, "lowest_empty_orbital": {"eV": 2.78, "percent_on_the_guest": 67}}}}, "HSE06": {"moments_and_shares": "Hirshfeld's and Voronoi's, in our DFT code", "nearest_atoms_of_the_replaced_atom_Å": {"Se": [2.54, 2.54, 2.54, 2.54]}, "by_charge": {"+2": {"nearest_atoms_Å": {"Se": [2.38, 2.38, 2.38, 2.39]}, "guest_off_its_site_Å": 0.02, "largest_move_of_a_host_atom_Å": 0.22, "the_cell's_moment_μB": 1, "moment_on_the_guest_μB": 0.57, "highest_filled_orbital": {"eV": 0.18, "percent_on_the_guest": 30}, "lowest_empty_orbital": {"eV": 1.44, "percent_on_the_guest": 38}}, "+1": {"nearest_atoms_Å": {"Se": [2.42, 2.43, 2.44, 2.44]}, "guest_off_its_site_Å": 0.02, "largest_move_of_a_host_atom_Å": 0.19, "the_cell's_moment_μB": 2, "moment_on_the_guest_μB": 1.21, "highest_filled_orbital": {"eV": 0.52, "percent_on_the_guest": 31}, "lowest_empty_orbital": {"eV": 1.71, "percent_on_the_guest": 41}}, "0": {"no_atom_moved_in_this_functional": true, "nearest_atoms_Å": {"Se": [2.49, 2.49, 2.49, 2.49]}, "guest_off_its_site_Å": 0.01, "largest_move_of_a_host_atom_Å": 0.06, "the_cell's_moment_μB": 3, "moment_on_the_guest_μB": 1.94, "highest_filled_orbital": {"eV": 0.79, "percent_on_the_guest": 34}, "lowest_empty_orbital": {"eV": 2.78, "percent_on_the_guest": 56}}, "-1": {"nearest_atoms_Å": {"Se": [2.43, 2.44, 2.55, 2.55]}, "guest_off_its_site_Å": 0.41, "largest_move_of_a_host_atom_Å": 0.25, "the_cell's_moment_μB": 2, "moment_on_the_guest_μB": 1.35, "highest_filled_orbital": {"eV": 1.64, "percent_on_the_guest": 54}, "lowest_empty_orbital": {"eV": 3.53, "percent_on_the_guest": 45}}}}, "DD-RSH-CAM": {"moments_and_shares": "Hirshfeld's and Voronoi's, in our DFT code", "nearest_atoms_of_the_replaced_atom_Å": {"Se": [2.54, 2.54, 2.54, 2.54]}, "by_charge": {"+3": {"nearest_atoms_Å": {"Se": [2.33, 2.33, 2.33, 2.34]}, "guest_off_its_site_Å": 0.01, "largest_move_of_a_host_atom_Å": 0.22, "the_cell's_moment_μB": 0, "highest_filled_orbital": {"eV": -0.33, "percent_on_the_guest": 2}, "lowest_empty_orbital": {"eV": 1.75, "percent_on_the_guest": 37}}, "+2": {"nearest_atoms_Å": {"Se": [2.37, 2.37, 2.38, 2.38]}, "guest_off_its_site_Å": 0.02, "largest_move_of_a_host_atom_Å": 0.22, "the_cell's_moment_μB": 1, "moment_on_the_guest_μB": 0.64, "highest_filled_orbital": {"eV": 0.08, "percent_on_the_guest": 25}, "lowest_empty_orbital": {"eV": 2.03, "percent_on_the_guest": 37}}, "+1": {"nearest_atoms_Å": {"Se": [2.42, 2.43, 2.43, 2.44]}, "guest_off_its_site_Å": 0.02, "largest_move_of_a_host_atom_Å": 0.19, "the_cell's_moment_μB": 2, "moment_on_the_guest_μB": 1.33, "highest_filled_orbital": {"eV": 0.38, "percent_on_the_guest": 25}, "lowest_empty_orbital": {"eV": 2.26, "percent_on_the_guest": 39}}, "0": {"nearest_atoms_Å": {"Se": [2.51, 2.51, 2.51, 2.52]}, "guest_off_its_site_Å": 0.01, "largest_move_of_a_host_atom_Å": 0.03, "the_cell's_moment_μB": 3, "moment_on_the_guest_μB": 2.11, "highest_filled_orbital": {"eV": 0.59, "percent_on_the_guest": 27}, "lowest_empty_orbital": {"eV": 3.76, "percent_on_the_guest": 56}}, "-1": {"nearest_atoms_Å": {"Se": [2.45, 2.46, 2.58, 2.58]}, "guest_off_its_site_Å": 0.4, "largest_move_of_a_host_atom_Å": 0.21, "the_cell's_moment_μB": 2, "moment_on_the_guest_μB": 1.49, "highest_filled_orbital": {"eV": 1.67, "percent_on_the_guest": 54}, "lowest_empty_orbital": {"eV": 4.52, "percent_on_the_guest": 37}}}}}, "structure": {"host": {"relaxed_in": "r²SCAN+rVV10", "relaxed_by": "our DFT code", "cell": {"a": 4.081, "c": 5.816}, "sites": [["Mg", "1a", 0, 0, 0], ["Zn", "1c", 0.5, 0.5, 0.5], ["Se", "2g", 0, 0.5, 0.2628]], "starting_structure": "an ordered model of a disordered alloy, made by putting other elements into a structure from the Materials Project or the Crystallography Open Database and relaxing it with the learned potential PET-OMat"}, "defect_in_r²SCAN+rVV10": {"supercell_vectors_Å": [[-4.081, -8.161, -5.816], [4.081, -8.161, 5.816], [-8.161, 4.081, 5.816]], "the_16_nearest_atoms_from_the_guest_by_charge_Å": {"+2": [["Se", 1.86, -0.02, -1.54], ["Se", -1.85, -0.02, -1.55], ["Se", 0.01, -1.88, 1.52], ["Se", 0.01, 1.87, 1.54], ["Mg", -4.0, 0.0, 0.04], ["Mg", 4.03, -0.02, 0.03], ["Mg", 0.03, 4.05, -0.03], ["Mg", -0.01, -4.06, -0.04], ["Zn", -2.13, -2.0, 2.95], ["Zn", 2.0, 2.14, -2.96], ["Zn", -2.12, 1.99, 2.99], ["Zn", -1.98, 2.14, -2.99], ["Zn", 2.14, -1.99, 2.98], ["Zn", 2.15, 1.98, 2.98], ["Zn", 2.0, -2.15, -2.99], ["Zn", -1.98, -2.17, -3.0]], "+1": [["Se", 0.11, -1.94, 1.5], ["Se", 1.93, -0.13, -1.52], ["Se", -0.09, 1.93, 1.53], ["Se", -1.93, 0.08, -1.54], ["Mg", -4.03, 0.01, 0.01], ["Mg", 4.03, -0.04, 0.03], ["Mg", 0.01, 4.05, 0.0], ["Zn", -2.03, -2.0, 2.88], ["Zn", 1.99, 2.02, -2.9], ["Mg", -0.01, -4.06, -0.06], ["Zn", 2.05, 1.99, 2.92], ["Zn", -1.99, -2.06, -2.94], ["Zn", 2.15, -2.0, 2.97], ["Zn", -2.02, 2.14, -2.97], ["Zn", -2.14, 2.02, 2.97], ["Zn", 2.0, -2.17, -2.98]], "0": [["Se", 0.0, -1.99, 1.5], ["Se", 1.99, 0.0, -1.5], ["Se", 0.0, 1.99, 1.5], ["Se", -1.99, 0.0, -1.51], ["Mg", -4.04, 0.0, 0.02], ["Mg", 0.01, 4.06, -0.02], ["Mg", -0.01, -4.06, -0.02], ["Mg", 4.06, -0.01, 0.01], ["Zn", -2.03, -2.03, 2.9], ["Zn", 2.04, 2.04, -2.9], ["Zn", 2.04, 2.03, 2.9], ["Zn", 2.04, -2.03, 2.9], ["Zn", -2.03, 2.03, 2.91], ["Zn", 2.03, -2.04, -2.9], ["Zn", -2.03, 2.04, -2.91], ["Zn", -2.03, -2.04, -2.91]], "-1": [["Se", -1.78, -0.35, -1.68], ["Se", 0.41, 1.78, 1.69], ["Se", 0.31, -2.1, 1.48], ["Se", 2.17, -0.23, -1.38], ["Mg", -3.64, -0.24, 0.04], ["Mg", 0.31, 3.67, 0.0], ["Zn", -1.74, 1.75, -2.92], ["Zn", -1.67, 1.79, 2.97], ["Zn", -1.65, -2.26, 2.91], ["Zn", 2.33, 1.72, -2.83], ["Mg", 0.32, -4.2, 0.05], ["Zn", -1.75, -2.38, -3.0], ["Zn", 2.42, 1.79, 3.05], ["Zn", 2.35, -2.21, -2.83], ["Mg", 4.29, -0.24, 0.05], ["Zn", 2.28, -2.27, 2.92]]}}}, "notes": {"on all the methods": ["Charges from +3 to −3 were calculated, in a supercell of 48 atoms whose images lie 10.8 Å apart. There, at one mean-value k-point, away from Γ, VASP relaxed 77 defect structures with PBEsol, and then, with r²SCAN+rVV10, the best at each charge that the defect held. A relaxation stops, often at its first step in the second functional, once it is predicted to gain under 4 meV more in the first or 8 meV in the second (16 after its first step), and that gain is counted. One that runs out of steps may have up to 50 meV left. The size correction (after Kumagai and Oba) uses a static permittivity of 7.8 to 8.1 by axis. Of the structures in PBEsol, 40 began from random distortions, at charges of +3, +2, +1, 0, −1 and −2. Where PBEsol left other forms near the best there, the lowest few were relaxed in r²SCAN+rVV10 too. Last, eight in PBEsol began from the best structure of a nearby charge. That stage, with its finds carried to nearby charges, lowered the first supercell's own state by 0.37 eV at −2 and 0.58 eV at −3. Since the first supercell's size can decide between close structures, one more of them, at a charge of −2, was relaxed in r²SCAN+rVV10 in a larger one too. No clearly lower state came of that.", "Only the nearest neighbours are listed, so longer bonds may be left out.", "Every value leaves out spin–orbit coupling, which in r²SCAN+rVV10 narrows the host's gap by 0.12 eV (5%). It is strong in the 5d shell of Ir, so any level or spin that involves that shell is less sure.", "The host was relaxed with its symmetry kept. On a coarser k-mesh that both codes took, VASP's gap with the supercell's PAW files differs from our DFT code's in HSE06 by −0.015 eV (−0.5%), and in DD-RSH-CAM by −0.023 eV (−0.6%).", "DD-RSH-CAM's share of exact exchange comes from the electronic permittivity in r²SCAN, and wasn't made self-consistent. Fitted to the screening in the random-phase approximation on r²SCAN's bands, its inverse range is 1.19 Å⁻¹.", "The search can still miss a lower structure. In 91 settled defects of a random sample, twelve further random starting structures at each charge that they held lowered the least energy at some Fermi level by over 0.1 eV in 11, in r²SCAN's first supercell. The median of those falls was 0.4 eV (17% of the gap), and the largest 1.9 eV. Counting unstable charges too, 27 of 424 states fell by over 0.1 eV. This record's values include no such further random structures.", "At a charge of −2, the stage with random starts replaced the search's earlier state, for a gain of under 0.5 eV. That earlier state may not have gone on to any larger supercell or hybrid, where it could be the lower. ", "To scale any error here, 0.1 eV is 3.4% of this crystal's gap in HSE06. The tests and other runs of ours that the methods' notes cite mostly used earlier builds of the programs."], "on r²SCAN+rVV10": ["Aligned by the mean electrostatic potential, HSE06's valence-band top lies 0.35 eV below r²SCAN+rVV10's, and its conduction-band bottom 0.18 eV above r²SCAN+rVV10's, whose gap is 2.42 eV with the supercell's settings. Unless it is said below, a deep level stays put while those edges move, so its depth changes by that edge's shift.", "With r²SCAN+rVV10, VASP also relaxed the states that are stable or nearly so in a larger supercell, of 96 atoms whose images lie 14.2 Å apart, and corrected them likewise. That changed their energies by −0.05 eV at +3, +0.01 eV at +2, +0.01 eV at +1, 0.00 eV at 0, +0.01 eV at −1 and +0.19 eV at −2. The results include those changes, while the structures and the relaxation that follows a capture are the first cell's. Any other charge takes the change of the nearest one that was repeated. Counting from the valence-band top, the first cell alone gave (+2/+1) at 0.53 eV; (+1/0) at 1.13 eV; (0/−1) at 2.48 eV; (−1/−2) at 2.78 eV.", "At a charge of +1, with two unpaired electrons and 74% of the atoms' spin on one Ir, it has 4 Se at 2.46 Å, where Mg had 4 Se at 2.55 Å. At a charge of 0, with three unpaired electrons and 76% of the atoms' spin on one Ir, it has 4 Se at 2.49 Å, where Mg had 4 Se at 2.55 Å. At a charge of +2, with one unpaired electron and 71% of the atoms' spin on one Ir, it has 4 Se at 2.42 Å, where Mg had 4 Se at 2.55 Å. At a charge of −1, with two unpaired electrons and 82% of the atoms' spin on one Ir, it has 4 Se at 2.47 to 2.59 Å, where Mg had 4 Se at 2.55 Å, and lies 0.4 Å off the site.", "At a charge of −3 it or the atoms near it can rearrange, but the best such structure that was found misses being stable by 0.58 eV where it comes nearest: it has 1 Zn at 2.48 Å, 4 Se at 2.48 to 2.79 Å and 2 Mg at 2.70 to 3.16 Å, where Mg had 4 Se at 2.55 Å, and lies 0.8 Å off the site, and one Zn atom has moved 1.3 Å towards the defect's site.", "These energies put the crystal 29 meV per atom above its competing phases of other formulas, which is within the functional's error, so it is taken as level with them, which narrows the chemical potentials' range or fixes them.", "Of that relaxation, 0.11 eV is the correction for the cell's size, mostly for the ions' polarisation beyond it. The motion and its forces are only those within the cell. By the forces that set off that motion, the phonons' mean energy is 23 meV, and so the Huang–Rhys factor is 15. That makes the band 0.21 eV wide at half its height in the cold, and 0.33 eV at 300 K. The two states' parabolas cross 1.6 eV up, which is the classical barrier to capture without light. Any error in HSE06's gap passes into these energies. Stiff modes rule the phonons' mean energy, so the Huang–Rhys factor is a lower bound. This isn't the light of a transition within Ir's own d or f shells, which wasn't calculated. In our tests of an earlier version of this method in GaN, emission peaks were 0.15 to 0.9 eV too low, or 4 to 26% of its gap.", "Where Ir has a partly filled d or f shell, its levels are less sure, since r²SCAN misplaces such a shell.", "The size correction reaches 1.9 eV in the first supercell, so the energy at a charge of +3 and −3 is less sure. HSE06 often makes so wide a gap too narrow, by a few tenths of an eV or, in the widest, by over 2 eV, so levels may lie further from one edge or both than is given, and one just inside the true gap may be missed. The edges' error also passes into the formation energies of charged states, and of those with a shallow or localised carrier.", "The chemical potentials rest on energies at 0 K in r²SCAN+rVV10, by our DFT code, of the elements, the host and any competing phases, each relaxed within its symmetry and searched for lower magnetic states in small cells. Those phases were picked from lists of known and predicted crystals by earlier calculations and learned potentials' estimates, so one may have been missed. Unmeasured cells that seem to be only the host with a little of the guest weren't counted."], "on HSE06": ["Our DFT code then relaxed the perfect cell and eight of the defect's structures in HSE06, on the same lattice but without dispersion forces. The perfect cell's atoms moved by up to 0.01 Å, which gained 0.00 eV, and the defect's structures were given the same moves beforehand. The valence-band top and the gap of 2.94 eV are HSE06's by our DFT code for the crystal's own cell, whose atoms were relaxed likewise, but on a k-mesh and with its symmetry kept. That hardly changed the gap.", "At each structure's end our DFT code searched for a lower electronic state, with the net spin free. The atoms were held in that search, so it can miss a state that is lower only once they have moved. For the states that count it found none more than 0.03 eV lower.", "With r²SCAN+rVV10, VASP also relaxed the states that are stable or nearly so in a larger supercell, of 96 atoms whose images lie 14.2 Å apart, and corrected them likewise. That changed their energies by −0.05 eV at +3, +0.01 eV at +2, +0.01 eV at +1, 0.00 eV at 0, +0.01 eV at −1 and +0.19 eV at −2. HSE06 wasn't run in that cell, and its energies at those charges are given the same changes. Any other charge takes the change of the nearest one that was repeated.", "As the Fermi level rises through the gap, the defect's charge goes from +2 to +1, then 0, then −1. (+2/+1) lies 0.39 eV above the valence-band top and 2.55 eV below the conduction-band bottom. (+1/0) lies 1.02 eV above the valence-band top and 1.92 eV below the conduction-band bottom. (0/−1) lies 2.52 eV above the valence-band top and 0.43 eV below the conduction-band bottom.", "Counting from the valence-band top, the study from r²SCAN+rVV10's energies, in the same gap, has (+2/+1) at 0.53 eV; (+1/0) at 1.12 eV; (0/−1) at 2.50 eV.", "At a charge of +1, with two unpaired electrons and 60% of the atoms' spin on one Ir, it has 4 Se at 2.43 Å, where Mg had 4 Se at 2.55 Å. At a charge of +2, with one unpaired electron and 57% of the atoms' spin on one Ir, it has 4 Se at 2.39 Å, where Mg had 4 Se at 2.55 Å. At a charge of 0, with three unpaired electrons and 65% of the atoms' spin on one Ir, it has 4 Se at 2.49 Å, where Mg had 4 Se at 2.55 Å. At a charge of −1, with two unpaired electrons and 68% of the atoms' spin on one Ir, it has 4 Se at 2.43 to 2.55 Å, where Mg had 4 Se at 2.55 Å, and lies 0.4 Å off the site.", "The defect's own relaxation in HSE06 gained 0.04 eV at +3, 0.03 eV at +2, 0.03 eV at +1, 0.00 eV at 0, 0.01 eV at −1, 0.01 eV at −2 and 0.02 eV at −3.", "At a charge of +1 the defect can capture an electron from the conduction-band bottom, which frees 1.92 eV. The atoms then move, by 3.8 amu^½ Å in mass-weighted distance, and give 0.42 eV to phonons, so the emission peaks at 1.50 eV. Of that relaxation, 0.12 eV is the correction for the cell's size, mostly for the ions' polarisation beyond it. The motion and its forces are only those within the cell. By the forces that set off that motion, the phonons' mean energy is 24 meV, and so the Huang–Rhys factor is 17. That makes the band 0.24 eV wide at half its height in the cold, and 0.36 eV at 300 K. The two states' parabolas cross 1.3 eV up, which is the classical barrier to capture without light. Any error in HSE06's gap passes into these energies. Stiff modes rule the phonons' mean energy, so the Huang–Rhys factor is a lower bound. This isn't the light of a transition within Ir's own d or f shells, which wasn't calculated. This hybrid's light, as it's calculated here, wasn't checked against measurement.", "Where Ir has a partly filled d or f shell, its levels are less sure, since its starting structures and spins come from semilocal functionals, and a hybrid too can misplace such a shell.", "HSE06 often makes so wide a gap too narrow, by a few tenths of an eV or, in the widest, by over 2 eV, so levels may lie further from one edge or both than is given, and one just inside the true gap may be missed."], "on DD-RSH-CAM": ["Our DFT code then relaxed the perfect cell and eight of the defect's structures in DD-RSH-CAM, on the same lattice but without dispersion forces. The perfect cell's atoms moved by up to 0.02 Å, which gained 0.04 eV, and the defect's structures were given the same moves beforehand. The valence-band top and the gap of 3.75 eV are DD-RSH-CAM's by our DFT code for the crystal's own cell, whose atoms were relaxed likewise, but on a k-mesh and with its symmetry kept. That widened the gap by 0.01 eV. DD-RSH-CAM's share of exact exchange falls from 100% at short range to 19% at long range, which is the inverse of the crystal's electronic permittivity, and is half way between at 0.4 Å.", "At each structure's end our DFT code searched for a lower electronic state, with the net spin free. The atoms were held in that search, so it can miss a state that is lower only once they have moved. For the states that count it found none more than 0.03 eV lower.", "With r²SCAN+rVV10, VASP also relaxed the states that are stable or nearly so in a larger supercell, of 96 atoms whose images lie 14.2 Å apart, and corrected them likewise. That changed their energies by −0.05 eV at +3, +0.01 eV at +2, +0.01 eV at +1, 0.00 eV at 0, +0.01 eV at −1 and +0.19 eV at −2. DD-RSH-CAM wasn't run in that cell, and its energies at those charges are given the same changes. Any other charge takes the change of the nearest one that was repeated.", "As the Fermi level rises through the gap, the defect's charge goes from +3 to +2, then +1, then 0, then −1. (+3/+2) lies 0.02 eV above the valence-band top and 3.73 eV below the conduction-band bottom. (+2/+1) lies 0.58 eV above the valence-band top and 3.18 eV below the conduction-band bottom. (+1/0) lies 1.16 eV above the valence-band top and 2.59 eV below the conduction-band bottom. (0/−1) lies 3.04 eV above the valence-band top and 0.71 eV below the conduction-band bottom.", "Counting from the valence-band top, the study from r²SCAN+rVV10's energies, in HSE06's gap of 2.9 eV, has (+2/+1) at 0.53 eV; (+1/0) at 1.12 eV; (0/−1) at 2.50 eV.", "At a charge of +1, with two unpaired electrons and 66% of the atoms' spin on one Ir, it has 4 Se at 2.43 Å, where Mg had 4 Se at 2.54 Å. At a charge of +2, with one unpaired electron and 63% of the atoms' spin on one Ir, it has 4 Se at 2.38 Å, where Mg had 4 Se at 2.54 Å. At a charge of 0, with three unpaired electrons and 70% of the atoms' spin on one Ir, it has 4 Se at 2.51 Å, where Mg had 4 Se at 2.54 Å. At a charge of +3, it has 4 Se at 2.33 Å, where Mg had 4 Se at 2.54 Å. At a charge of −1, with two unpaired electrons and 74% of the atoms' spin on one Ir, it has 4 Se at 2.45 to 2.58 Å, where Mg had 4 Se at 2.54 Å, and lies 0.4 Å off the site.", "At a charge of −3 it can rearrange, but the best such structure that was found misses being stable by 0.64 eV where it comes nearest: it has 4 Se at 2.44 to 2.81 Å, 1 Zn at 2.49 Å and 1 Mg at 2.65 Å, where Mg had 4 Se at 2.54 Å, and lies 0.8 Å off the site, and one Zn atom has moved 1.2 Å towards the defect's site.", "The defect's own relaxation in DD-RSH-CAM gained 0.06 eV at +3, 0.04 eV at +2, 0.02 eV at +1, 0.01 eV at 0, 0.01 eV at −1, 0.02 eV at −2 and 0.02 eV at −3.", "At a charge of +1 the defect can capture an electron from the conduction-band bottom, which frees 2.59 eV. The atoms then move, by 4.1 amu^½ Å in mass-weighted distance, and give 0.48 eV to phonons, so the emission peaks at 2.11 eV. Of that relaxation, 0.12 eV is the correction for the cell's size, mostly for the ions' polarisation beyond it. The motion and its forces are only those within the cell. By the forces that set off that motion, the phonons' mean energy is 25 meV, and so the Huang–Rhys factor is 19. That makes the band 0.26 eV wide at half its height in the cold, and 0.39 eV at 300 K. The two states' parabolas cross 2.3 eV up, which is the classical barrier to capture without light. Any error in DD-RSH-CAM's gap passes into these energies. Stiff modes rule the phonons' mean energy, so the Huang–Rhys factor is a lower bound. This isn't the light of a transition within Ir's own d or f shells, which wasn't calculated. This hybrid's light, as it's calculated here, wasn't checked against measurement.", "Where Ir has a partly filled d or f shell, its levels are less sure, since its starting structures and spins come from semilocal functionals, and a hybrid too can misplace such a shell. That near the valence-band top, and at so high a charge, (+3/+2) may not lie in the gap at all, given the error of the correction for the cell's size."]}, "run_times": ["HSE06 single point, with a search for lower states, in our DFT code, 2 runs (48 atoms): 198 to 278 s each on 8 vCPUs (Intel Xeon).", "HSE06 relaxation, with a search for lower states, in our DFT code, 9 runs (48 atoms): 113 to 3,161 s each on 8 vCPUs (AMD EPYC, Intel Xeon).", "HSE06 band edges of the host in our DFT code, 2 runs (4 atoms): 7 to 9 s each on 16 vCPUs (AMD EPYC).", "HSE06 relaxation of the host's own cell in our DFT code (4 atoms): 27 s on 8 vCPUs (Intel Xeon).", "DD-RSH-CAM single point, with a search for lower states, in our DFT code, 2 runs (48 atoms): 247 to 432 s each on 8 vCPUs (AMD EPYC, Intel Xeon).", "DD-RSH-CAM relaxation, with a search for lower states, in our DFT code, 9 runs (48 atoms): 201 to 2,179 s each on 8 vCPUs (AMD EPYC, Intel Xeon).", "DD-RSH-CAM band edges of the host in our DFT code, 2 runs (4 atoms): 10 to 18 s each on 16 vCPUs (AMD EPYC).", "DD-RSH-CAM relaxation of the host's own cell in our DFT code (4 atoms): 16 s on 8 vCPUs (Intel Xeon).", "HSE06 single point of a reference in our DFT code, 2 runs (1 to 2 atoms): 16 to 37 s each on 8 vCPUs (AMD EPYC, Intel Xeon).", "r²SCAN+rVV10 single point, with a search for lower states, in our DFT code, 5 runs (48 atoms): 112 to 213 s each on 8 vCPUs (AMD EPYC, Intel Xeon).", "r²SCAN+rVV10 single point of a reference in our DFT code, 2 runs (1 to 2 atoms): 10 to 14 s each on 8 vCPUs (Intel Xeon)."]}